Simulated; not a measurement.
{"material": "amorphous Al₀.₉Ba₀.₁O₁.₄₅ on monolayer MoSe₂", "family": "amorphous insulators on monolayer channels", "design": {"channel": "MoSe2", "host": "Al", "guest": "Ba", "share": 0.1, "nitrogen": 0}, "what": "one periodic stack of amorphous Al₀.₉Ba₀.₁O₁.₄₅ and monolayer MoSe₂, with two interfaces", "formula": "Al52Ba6Mo12H8O88Se24", "method": "A stack is periodic, with one perfect trigonal prismatic sheet of 12 formula units between the two faces of a film of the insulator. The film was melted and quenched alone by the learned potential PET-MAD, with every mass set to 25 u, and four hydrogens on each face, which extra anions balance (two H₂O in an oxide). Restraints kept it within 21 Å, the anions apart, and each hydrogen on an anion near its face. That potential, with D3's dispersion, laid the sheet on the film and set the stack's height. Then r²SCAN+rVV10 relaxed its atoms for up to about eight steps at Γ, and r²SCAN at one other k-point lined up the sheet and the film's middle by the potentials at their atoms. The insulator's edges are medians over 6 cells of the glass alone, which PET-MAD quenched and r²SCAN relaxed. They are from PBE0 with 1/ε∞ of exact exchange, in one snapshot of PET-MAD's zero-point and 300 K vibrations. The sheet is cut from the 2H crystal, as r²SCAN+rVV10 relaxes that. Its edges are the free sheet's in HSE06, each moved as spin–orbit coupling moves r²SCAN's. The code is our DFT code, but for the crystal, the spin–orbit shifts and the glass's ε∞, which are VASP's.", "check_against_measurements": {"summary": "This method failed its check, against 20 barriers for holes by photoemission on MoS₂ and WS₂ of one or more layers. A change of insulator was 1.31 eV off (root mean square), where 0.5 was allowed and predicting no change gives 1.28. The values were 1.0 eV off, and the worst, one each of TiO₂ and ZnO, 2.5 eV. Three changes of channel on silica were 0.95 eV off, against 0.57. Six conduction edges by internal photoemission were from 0.4 eV too low to 1.4 eV too high. These figures are from before hydrogen was tethered to the anions in the melt. The channel's gap, which the barrier for electrons subtracts, is unchecked, as are the density, the permittivity and the bonds.", "properties": {}}, "caveats": ["The barriers rest on the dipoles of the film's faces, which the potential and the assumed amount of hydrogen set, and the standard errors leave that out. The potential feels no long-range field, and nothing keeps a film unpolarised. So a stack's barriers are for the film's middle, between faces whose own can differ by 2 eV. An insulator that is grown on a sheet may meet it quite differently, and its screening of the sheet's gap isn't included.", "A stack has a gap if r²SCAN gives it over 0.3 eV at its one k-point. The others are averaged in, and the mean is unsound if they are the majority.", "By our own rule, a cell is partly crystallised if its cations' strongest Bragg peak is over half a perfect crystal's. Glassy ones have 0.15 to 0.4 of it, and some lie between.", "The hybrid's gaps of these glasses can miss those of real films by about 2 eV either way. Silica's is 9.9 eV against a measured 8.9 (Afanas'ev and Stesmans, 2000).", "The quick quench leaves defects in some films, such as molecules of water, or silicon with under four anions."], "this_stack": {"electron_barrier_ev": 2.275, "hole_barrier_ev": 3.107, "r2scan_gap_at_one_k_point_ev": 1.978}, "mean_of_all_stacks": {"electron_barrier_ev": 2.26, "hole_barrier_ev": 3.121, "percent_with_a_gap": 100.0}, "partly_crystallised": false, "strongest_bragg_peak_of_the_cations": 0.176, "closest_pair_across_without_hydrogen": {"atoms": "Se–O", "angstrom": 3.07}, "hydrogens_on_no_anion": 0, "oxygens_with_two_or_more_hydrogens": 0, "quench_ps": 14.4, "structure_from_learned_potential": {"lattice_angstrom": [[11.46, 0.0, 0.0], [-5.73, 9.924, 0.0], [0.0, 0.0, 25.717]], "sites_fractional": [["Mo", 0.1558, 0.6533, 0.0565], ["Se", 0.823, 0.3196, 0.9923], ["Se", 0.8212, 0.3187, 0.1203], ["Mo", 0.3232, 0.9871, 0.0566], ["Se", 0.9891, 0.6535, 0.9924], ["Se", 0.9886, 0.6535, 0.1211], ["Mo", 0.1551, 0.1543, 0.0562], ["Se", 0.8194, 0.8201, 0.9936], ["Se", 0.8226, 0.8203, 0.1215], ["Mo", 0.3227, 0.4862, 0.0567], ["Se", 0.9876, 0.1527, 0.9919], ["Se", 0.9895, 0.1538, 0.1212], ["Mo", 0.4881, 0.8183, 0.0569], ["Se", 0.1565, 0.4869, 0.9922], ["Se", 0.1553, 0.4866, 0.1211], ["Mo", 0.4883, 0.3197, 0.0572], ["Se", 0.1563, 0.9872, 0.9922], ["Se", 0.1551, 0.987, 0.1196], ["Mo", 0.6556, 0.653, 0.0576], ["Se", 0.3228, 0.3203, 0.992], ["Se", 0.3214, 0.3194, 0.1211], ["Mo", 0.8224, 0.9872, 0.0573], ["Se", 0.4901, 0.6525, 0.9927], ["Se", 0.4884, 0.6521, 0.1216], ["Mo", 0.6545, 0.1528, 0.0565], ["Se", 0.3228, 0.8202, 0.9926], ["Se", 0.3212, 0.8191, 0.1206], ["Mo", 0.8225, 0.4862, 0.0568], ["Se", 0.4888, 0.1548, 0.9928], ["Se", 0.4887, 0.1533, 0.1213], ["Mo", 0.9878, 0.8199, 0.0566], ["Se", 0.6556, 0.4867, 0.9929], ["Se", 0.6563, 0.4858, 0.1217], ["Mo", 0.9891, 0.3192, 0.0566], ["Se", 0.6543, 0.9853, 0.9928], ["Se", 0.654, 0.986, 0.1209], ["O", 0.4554, 0.0297, 0.889], ["Al", 0.7868, 0.0229, 0.3971], ["Al", 0.3243, 0.7665, 0.6632], ["Al", 0.4786, 0.3677, 0.4025], ["O", 0.2198, 0.5035, 0.3581], ["O", 0.1234, 0.538, 0.2803], ["O", 0.3388, 0.3846, 0.3965], ["O", 0.5768, 0.4381, 0.3472], ["Al", 0.8944, 0.2886, 0.5441], ["O", 0.2388, 0.6133, 0.6954], ["O", 0.2302, 0.7207, 0.5529], ["O", 0.1811, 0.7947, 0.8656], ["Al", 0.9728, 0.9429, 0.7648], ["O", 0.9064, 0.9633, 0.2438], ["O", 0.1699, 0.3183, 0.6574], ["Al", 0.3256, 0.0523, 0.397], ["Al", 0.0711, 0.5626, 0.4307], ["Al", 0.3195, 0.7934, 0.382], ["Al", 0.0774, 0.8537, 0.8415], ["O", 0.9622, 0.6903, 0.5803], ["O", 0.5789, 0.0792, 0.7927], ["Al", 0.5797, 0.1525, 0.5594], ["O", 0.6481, 0.904, 0.4327], ["O", 0.9938, 0.4576, 0.5666], ["O", 0.6217, 0.5894, 0.7686], ["O", 0.4584, 0.208, 0.4151], ["Al", 0.4764, 0.4466, 0.2914], ["O", 0.9761, 0.2004, 0.5718], ["O", 0.0976, 0.7589, 0.28], ["O", 0.173, 0.5286, 0.4701], ["O", 0.3368, 0.7888, 0.3133], ["O", 0.5735, 0.4047, 0.6859], ["O", 0.9124, 0.1058, 0.6724], ["Al", 0.2388, 0.4649, 0.7022], ["O", 0.5345, 0.6608, 0.5117], ["O", 0.2847, 0.0212, 0.3294], ["Al", 0.1589, 0.546, 0.5369], ["Ba", 0.7348, 0.7502, 0.3103], ["O", 0.903, 0.5423, 0.8612], ["Al", 0.8081, 0.5197, 0.4829], ["Al", 0.2662, 0.9037, 0.2763], ["O", 0.882, 0.5766, 0.3149], ["O", 0.5549, 0.632, 0.4123], ["O", 0.0083, 0.8172, 0.7799], ["Al", 0.1464, 0.2953, 0.5903], ["Al", 0.6655, 0.3337, 0.6652], ["O", 0.4763, 0.9868, 0.5879], ["Al", 0.7678, 0.9933, 0.7149], ["O", 0.1944, 0.0111, 0.2425], ["Al", 0.7254, 0.2074, 0.76], ["O", 0.747, 0.4278, 0.5424], ["Al", 0.6013, 0.5877, 0.4712], ["O", 0.6283, 0.7096, 0.662], ["Al", 0.5505, 0.058, 0.6539], ["Al", 0.1214, 0.3731, 0.8156], ["O", 0.4745, 0.8631, 0.4947], ["O", 0.3665, 0.6924, 0.8908], ["O", 0.1792, 0.0419, 0.4223], ["O", 0.6696, 0.9881, 0.6566], ["O", 0.2272, 0.2153, 0.5634], ["O", 0.6311, 0.5111, 0.2581], ["Al", 0.8801, 0.5157, 0.5874], ["O", 0.9762, 0.5974, 0.4714], ["O", 0.191, 0.7915, 0.6484], ["O", 0.4415, 0.7576, 0.6128], ["O", 0.4531, 0.1971, 0.531], ["Al", 0.136, 0.7895, 0.5857], ["O", 0.8262, 0.876, 0.7282], ["O", 0.9669, 0.4184, 0.388], ["Al", 0.8663, 0.3788, 0.8434], ["O", 0.5307, 0.4131, 0.4691], ["O", 0.7944, 0.9868, 0.3327], ["Al", 0.058, 0.4129, 0.3332], ["O", 0.9305, 0.0014, 0.8251], ["O", 0.1373, 0.7074, 0.386], ["O", 0.7216, 0.0391, 0.8721], ["O", 0.6061, 0.8552, 0.7479], ["O", 0.7482, 0.1756, 0.5792], ["O", 0.7193, 0.1324, 0.4037], ["Al", 0.4965, 0.4353, 0.7375], ["O", 0.77, 0.6489, 0.4791], ["O", 0.8023, 0.1278, 0.2373], ["O", 0.663, 0.1942, 0.6987], ["Al", 0.5614, 0.2698, 0.4734], ["O", 0.8199, 0.1191, 0.7648], ["O", 0.9616, 0.8316, 0.3642], ["O", 0.1807, 0.9455, 0.557], ["Al", 0.6203, 0.8275, 0.623], ["O", 0.4324, 0.5808, 0.3077], ["O", 0.3878, 0.702, 0.4086], ["Al", 0.8259, 0.2836, 0.2619], ["Al", 0.2922, 0.6176, 0.3031], ["O", 0.7598, 0.9182, 0.5814], ["O", 0.8986, 0.4381, 0.2279], ["Al", 0.8587, 0.1072, 0.8327], ["O", 0.6055, 0.1417, 0.4906], ["Ba", 0.6238, 0.4549, 0.8538], ["O", 0.9558, 0.2859, 0.8451], ["Ba", 0.4803, 0.4869, 0.6051], ["Al", 0.2492, 0.1872, 0.7997], ["O", 0.7079, 0.2948, 0.2993], ["O", 0.9542, 0.8412, 0.8841], ["Al", 0.7045, 0.4425, 0.3021], ["O", 0.3565, 0.8391, 0.8022], ["Al", 0.824, 0.0818, 0.609], ["Ba", 0.0056, 0.6073, 0.7245], ["O", 0.0767, 0.1019, 0.3238], ["O", 0.3395, 0.2923, 0.2805], ["Al", 0.6527, 0.7281, 0.7298], ["Al", 0.569, 0.0076, 0.4472], ["O", 0.1099, 0.1057, 0.7455], ["O", 0.956, 0.2647, 0.301], ["O", 0.8294, 0.4587, 0.6506], ["O", 0.1538, 0.5387, 0.8196], ["O", 0.8233, 0.375, 0.7772], ["O", 0.9076, 0.2828, 0.4783], ["O", 0.436, 0.9232, 0.6973], ["O", 0.7039, 0.2794, 0.87], ["O", 0.939, 0.045, 0.4237], ["O", 0.5556, 0.2071, 0.6217], ["Al", 0.2913, 0.1124, 0.5531], ["Al", 0.4075, 0.8304, 0.5561], ["Al", 0.3885, 0.5534, 0.3823], ["Al", 0.516, 0.752, 0.4585], ["O", 0.3856, 0.9502, 0.2277], ["O", 0.2308, 0.4544, 0.5629], ["Al", 0.258, 0.6944, 0.845], ["O", 0.1988, 0.2839, 0.8342], ["O", 0.3958, 0.4884, 0.7081], ["O", 0.1064, 0.3511, 0.7456], ["O", 0.4188, 0.2998, 0.7825], ["Al", 0.0185, 0.7264, 0.3447], ["O", 0.7256, 0.3766, 0.4404], ["Al", 0.9165, 0.09, 0.2874], ["Al", 0.0369, 0.0015, 0.3832], ["Al", 0.9989, 0.5813, 0.2626], ["O", 0.2289, 0.0273, 0.8279], ["Al", 0.6153, 0.1039, 0.8643], ["Al", 0.0624, 0.2058, 0.7065], ["O", 0.4056, 0.9545, 0.4103], ["Al", 0.3308, 0.9532, 0.8452], ["Al", 0.4957, 0.9169, 0.761], ["Ba", 0.9212, 0.8703, 0.5203], ["Al", 0.229, 0.1287, 0.2946], ["Ba", 0.1428, 0.2828, 0.4612], ["Al", 0.8201, 0.2974, 0.4255], ["H", 0.2335, 0.0438, 0.2087], ["H", 0.458, 0.9332, 0.2345], ["H", 0.9873, 0.9604, 0.2363], ["H", 0.7525, 0.0716, 0.2084], ["H", 0.9249, 0.9431, 0.8556], ["H", 0.9684, 0.8525, 0.9211], ["H", 0.4487, 0.7756, 0.8966], ["H", 0.954, 0.588, 0.8917]]}, "structure_after_r2scan": {"lattice_angstrom": [[11.46, 0.0, 0.0], [-5.73, 9.924, 0.0], [0.0, 0.0, 25.717]], "sites_fractional": [["Mo", 0.0943, 0.6195, 0.0622], ["Se", 0.7602, 0.2854, 0.9976], ["Se", 0.7602, 0.2853, 0.1268], ["Mo", 0.2616, 0.9524, 0.0629], ["Se", 0.9273, 0.6191, 0.9978], ["Se", 0.9272, 0.6199, 0.127], ["Mo", 0.0942, 0.1208, 0.0618], ["Se", 0.7591, 0.7857, 0.9976], ["Se", 0.7606, 0.7863, 0.1273], ["Mo", 0.2608, 0.4527, 0.0624], ["Se", 0.9271, 0.1194, 0.9969], ["Se", 0.9289, 0.1206, 0.1262], ["Mo", 0.4268, 0.7853, 0.0632], ["Se", 0.0947, 0.4533, 0.9973], ["Se", 0.0936, 0.4522, 0.1269], ["Mo", 0.4265, 0.2862, 0.0623], ["Se", 0.0959, 0.9537, 0.9986], ["Se", 0.092, 0.9523, 0.126], ["Mo", 0.5941, 0.6195, 0.0629], ["Se", 0.2609, 0.2872, 0.9972], ["Se", 0.26, 0.2857, 0.1272], ["Mo", 0.7613, 0.9531, 0.0621], ["Se", 0.4279, 0.6194, 0.9985], ["Se", 0.4269, 0.6183, 0.1279], ["Mo", 0.5933, 0.1195, 0.0624], ["Se", 0.2621, 0.7864, 0.998], ["Se", 0.2589, 0.7843, 0.1275], ["Mo", 0.7607, 0.452, 0.0625], ["Se", 0.4266, 0.1197, 0.9981], ["Se", 0.4276, 0.1212, 0.1271], ["Mo", 0.9259, 0.7854, 0.0621], ["Se", 0.594, 0.453, 0.9978], ["Se", 0.5938, 0.4518, 0.1272], ["Mo", 0.9272, 0.2861, 0.0619], ["Se", 0.5928, 0.9519, 0.998], ["Se", 0.5951, 0.9534, 0.127], ["O", 0.465, 0.0404, 0.888], ["Al", 0.805, 0.029, 0.3967], ["Al", 0.3368, 0.7753, 0.6617], ["Al", 0.4955, 0.3757, 0.4004], ["O", 0.2387, 0.5127, 0.3554], ["O", 0.141, 0.5443, 0.2774], ["O", 0.3561, 0.3934, 0.3949], ["O", 0.5951, 0.4479, 0.3456], ["Al", 0.9091, 0.2955, 0.5423], ["O", 0.2526, 0.6227, 0.6942], ["O", 0.2434, 0.7287, 0.5508], ["O", 0.1919, 0.8043, 0.865], ["Al", 0.9828, 0.9508, 0.7643], ["O", 0.9253, 0.9751, 0.2409], ["O", 0.1796, 0.3258, 0.6566], ["Al", 0.3441, 0.0598, 0.395], ["Al", 0.0897, 0.5701, 0.4285], ["Al", 0.3377, 0.8014, 0.3799], ["Al", 0.085, 0.8601, 0.8417], ["O", 0.9749, 0.6968, 0.5777], ["O", 0.5905, 0.0891, 0.7913], ["Al", 0.5949, 0.1613, 0.5577], ["O", 0.6677, 0.912, 0.4333], ["O", 0.0088, 0.4644, 0.5655], ["O", 0.6309, 0.5973, 0.7671], ["O", 0.4765, 0.2164, 0.4125], ["Al", 0.4948, 0.4534, 0.2891], ["O", 0.9903, 0.2064, 0.5702], ["O", 0.1147, 0.765, 0.2774], ["O", 0.1913, 0.5365, 0.4685], ["O", 0.3538, 0.7949, 0.3113], ["O", 0.5845, 0.4108, 0.685], ["O", 0.9233, 0.1139, 0.6714], ["Al", 0.2496, 0.4727, 0.7011], ["O", 0.5502, 0.667, 0.5105], ["O", 0.3002, 0.0243, 0.3276], ["Al", 0.1735, 0.5536, 0.5351], ["Ba", 0.7535, 0.7576, 0.3055], ["O", 0.9166, 0.5526, 0.8602], ["Al", 0.8261, 0.5272, 0.4813], ["Al", 0.285, 0.9084, 0.2742], ["O", 0.8997, 0.5837, 0.3132], ["O", 0.5728, 0.6404, 0.4111], ["O", 0.0172, 0.8243, 0.7798], ["Al", 0.1602, 0.3024, 0.5895], ["Al", 0.6781, 0.3419, 0.6639], ["O", 0.4903, 0.9954, 0.5859], ["Al", 0.7782, 0.0017, 0.7141], ["O", 0.2192, 0.02, 0.2392], ["Al", 0.7376, 0.2171, 0.7588], ["O", 0.7635, 0.433, 0.5404], ["Al", 0.6186, 0.595, 0.4698], ["O", 0.64, 0.7184, 0.6609], ["Al", 0.563, 0.0662, 0.6523], ["Al", 0.1314, 0.3829, 0.8146], ["O", 0.4888, 0.8692, 0.4931], ["O", 0.3823, 0.7055, 0.8887], ["O", 0.1983, 0.0511, 0.42], ["O", 0.6814, 0.9959, 0.6551], ["O", 0.2456, 0.2253, 0.5637], ["O", 0.6497, 0.5159, 0.256], ["Al", 0.8948, 0.5225, 0.5861], ["O", 0.9935, 0.6028, 0.4692], ["O", 0.2028, 0.7985, 0.6461], ["O", 0.4538, 0.7661, 0.6113], ["O", 0.4681, 0.2044, 0.5284], ["Al", 0.1485, 0.7971, 0.5835], ["O", 0.8363, 0.8845, 0.7276], ["O", 0.9857, 0.4254, 0.3859], ["Al", 0.8763, 0.3887, 0.8421], ["O", 0.5479, 0.4205, 0.4668], ["O", 0.8143, 0.9919, 0.3325], ["Al", 0.0766, 0.4205, 0.3309], ["O", 0.9386, 0.0084, 0.8245], ["O", 0.1553, 0.715, 0.3838], ["O", 0.7317, 0.0506, 0.872], ["O", 0.6153, 0.8635, 0.7466], ["O", 0.7632, 0.1841, 0.5779], ["O", 0.7375, 0.1389, 0.4023], ["Al", 0.5067, 0.4422, 0.7363], ["O", 0.787, 0.656, 0.4788], ["O", 0.8073, 0.1271, 0.2398], ["O", 0.6766, 0.2024, 0.6971], ["Al", 0.5786, 0.2775, 0.4712], ["O", 0.8308, 0.1277, 0.764], ["O", 0.9788, 0.8388, 0.3618], ["O", 0.1948, 0.9545, 0.5555], ["Al", 0.633, 0.8361, 0.6215], ["O", 0.4505, 0.5879, 0.3049], ["O", 0.4068, 0.7109, 0.4064], ["Al", 0.8387, 0.2871, 0.262], ["Al", 0.3105, 0.6248, 0.3], ["O", 0.7727, 0.9263, 0.5802], ["O", 0.9113, 0.4408, 0.2274], ["Al", 0.8684, 0.1161, 0.8324], ["O", 0.6217, 0.1489, 0.489], ["Ba", 0.6364, 0.4691, 0.8524], ["O", 0.9655, 0.2959, 0.8438], ["Ba", 0.4922, 0.4975, 0.6041], ["Al", 0.2585, 0.1956, 0.7991], ["O", 0.7234, 0.3006, 0.3003], ["O", 0.9593, 0.8446, 0.8841], ["Al", 0.7223, 0.4493, 0.3012], ["O", 0.3657, 0.8504, 0.8007], ["Al", 0.8376, 0.0899, 0.6079], ["Ba", 0.0202, 0.6154, 0.7244], ["O", 0.0949, 0.1073, 0.3217], ["O", 0.3593, 0.2974, 0.2792], ["Al", 0.6631, 0.7368, 0.7289], ["Al", 0.5865, 0.0148, 0.446], ["O", 0.1193, 0.1139, 0.745], ["O", 0.9747, 0.2713, 0.299], ["O", 0.8424, 0.4669, 0.6493], ["O", 0.1687, 0.5499, 0.8183], ["O", 0.8353, 0.3852, 0.7755], ["O", 0.9253, 0.2905, 0.4766], ["O", 0.4473, 0.9325, 0.6957], ["O", 0.7136, 0.2903, 0.8677], ["O", 0.9582, 0.0522, 0.4229], ["O", 0.5687, 0.2156, 0.62], ["Al", 0.3078, 0.1212, 0.5522], ["Al", 0.4209, 0.8388, 0.5543], ["Al", 0.4071, 0.5622, 0.3802], ["Al", 0.5325, 0.7589, 0.4572], ["O", 0.4064, 0.9522, 0.2262], ["O", 0.2442, 0.4613, 0.5617], ["Al", 0.2706, 0.7061, 0.8441], ["O", 0.2062, 0.2913, 0.833], ["O", 0.406, 0.4945, 0.7064], ["O", 0.1165, 0.3605, 0.7444], ["O", 0.4282, 0.3085, 0.7818], ["Al", 0.0367, 0.7342, 0.3424], ["O", 0.7436, 0.384, 0.4385], ["Al", 0.9335, 0.0966, 0.2866], ["Al", 0.0547, 0.0083, 0.3814], ["Al", 0.0152, 0.5866, 0.2605], ["O", 0.2359, 0.0357, 0.8279], ["Al", 0.6248, 0.1143, 0.8634], ["Al", 0.0724, 0.2143, 0.706], ["O", 0.4239, 0.9623, 0.4085], ["Al", 0.3397, 0.9636, 0.8444], ["Al", 0.5056, 0.9266, 0.7599], ["Ba", 0.934, 0.8814, 0.5188], ["Al", 0.2473, 0.1334, 0.2925], ["Ba", 0.1625, 0.2911, 0.4604], ["Al", 0.838, 0.3049, 0.4234], ["H", 0.2696, 0.0598, 0.2078], ["H", 0.4824, 0.9433, 0.236], ["H", 0.0058, 0.9717, 0.233], ["H", 0.7495, 0.0669, 0.2134], ["H", 0.9304, 0.9488, 0.8547], ["H", 0.9798, 0.8645, 0.9204], ["H", 0.4558, 0.7905, 0.9002], ["H", 0.9645, 0.5963, 0.8915]]}, "definitions": "The barrier for holes is the channel's valence edge less the insulator's, and that for electrons is the insulator's conduction edge less the channel's. By our own rule, the glass's valence edge passes over one filled level for every 20 anions, which in oxides usually puts it 0.2 to 0.7 eV under the highest, and with nitrogen can put it further. Its conduction edge passes over up to as many empty levels that are spread over fewer than ten atoms.", "run_times": ["r²SCAN and HSE06 on the channel in our DFT code, 2 runs (3 to 12 atoms): 10 to 58 s each on 16 vCPUs (AMD EPYC).", "melt, quench and vibrations of the glass with PET-MAD, 6 runs (120 atoms): 1,122 to 2,583 s each on 4 vCPUs (AMD EPYC, Intel Xeon).", "r²SCAN relaxation of the glass in our DFT code, 6 runs (120 atoms): 113 to 193 s each on 16 vCPUs (AMD EPYC, Intel Xeon).", "levels of the glass in our DFT code, once with HSE06 and twice with dielectric-dependent PBE0, 6 runs (120 atoms): 149 to 321 s each on 16 vCPUs (AMD EPYC, Intel Xeon).", "melt and quench of the film with PET-MAD, 16 runs (154 atoms): 941 to 3,355 s each on 4 vCPUs (AMD EPYC, Intel Xeon).", "relaxation of the sheet on the film with PET-MAD and D3, 16 runs (190 atoms): 416 to 954 s each on 4 vCPUs (AMD EPYC, Intel Xeon).", "r²SCAN+rVV10 relaxation of the stack in our DFT code, 16 runs (190 atoms): 68 to 245 s each on 16 vCPUs (AMD EPYC, Intel Xeon)."]}